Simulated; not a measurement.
{"formula": "Ag4CdGe2S7", "space_group": "Cc", "property": "quasiparticle band gap", "method": {"name": "G₀W₀ from r²SCAN with the DFT code's correction for the incomplete basis, without phonons or spin–orbit coupling, but for the values that name the coupling", "program": "The DFT code, with the basis correction from", "known_error": "In our tests on 29 compounds of Ag, G₀W₀ from r²SCAN with the basis correction and the self-energy's diagonal alone missed 16 measured band gaps by 0.2 eV on average (by 7% in the median) and by 0.4 at worst, and was too wide in 4 and too narrow in 12. It lay from 0.27 eV below to 0.70 eV above the 13 measured optical gaps, which excitons can lower, and differed from them by 9% in the median. Spin–orbit coupling was included in those tests."}, "notes": ["For the gap with spin–orbit coupling, each band edge is moved as the coupling moves it in r²SCAN.", "Excitons absorb light below this gap: by some tens of meV in a covalent semiconductor, by up to several tenths of an eV in an oxide, and by 1 to 4 eV where molecular ions or separate groups, such as NO₂⁻ or VO₄³⁻, hold them.", "Coordinates of k are in the reciprocal axes of the conventional cell."], "caution": "Some of these results are doubtful; see the notes after them.", "values": {"band_gap_eV": 2.15, "gap_type": "indirect, but nearly direct", "valence_top_at": "zone-boundary point k = (0.5, 0.5, 0)", "conduction_bottom_at": "Γ", "least_direct_gap_eV": 2.19, "least_direct_gap_at": "Γ", "numerical_error_eV": 0.26, "quasiparticle_weight_at_valence_top": 0.75, "quasiparticle_weight_at_conduction_bottom": 0.79, "gap_between_the_same_states_in_r²SCAN_eV": 1.16, "gap_between_the_same_states_with_bare_exchange_eV": 8.4, "band_gap_with_spin_orbit_eV": 2.14, "least_direct_gap_with_spin_orbit_eV": 2.17}, "structure": {"cell": {"a": 17.568, "b": 6.834, "c": 10.588, "beta": 93.36}, "sites": [["Ag", "4a", 0, 0.1178, 0], ["Ag", "4a", 0.0683, 0.2998, 0.3547], ["Ag", "4a", 0.2182, 0.3148, 0.0744], ["Ag", "4a", 0.2752, 0.1703, 0.4543], ["Cd", "4a", 0.4275, 0.1697, 0.1657], ["Ge", "4a", 0.138, 0.1799, 0.711], ["Ge", "4a", 0.349, 0.3279, 0.7849], ["S", "4a", 0.046, 0.3245, 0.8143], ["S", "4a", 0.1098, 0.1252, 0.1656], ["S", "4a", 0.1636, 0.3421, 0.5412], ["S", "4a", 0.2445, 0.1722, 0.8571], ["S", "4a", 0.3185, 0.3591, 0.2557], ["S", "4a", 0.3895, 0.1852, 0.6127], ["S", "4a", 0.4398, 0.2917, 0.9379]], "relaxed_in": "r²SCAN", "starting_structure": "a calculated one from the Materials Project"}, "ground_state": {"method": "r²SCAN", "program": "dft", "energy_above_hull_meV_per_atom": 4, "band_gap_eV": 1.15, "magnetic_order": "none"}, "notes_on_the_results": {"notes": ["Other k-points, in another valley or along a flat band, lie so near an edge in energy that whether the gap is direct is too close to tell. Taken at face value, the valence band is 0.03 eV lower at Γ than at the zone-boundary point k = (0.5, 0.5, 0).", "On 12 k-points, with the screening and the empty bands cut off at 100 eV, G₀W₀'s gap is an unconverged 1.80 eV between the final edge states. Extrapolating the mesh, from 6 and 12 points, changes that by +0.06 eV. The DFT code's own correction for the incomplete basis, taken from two further runs on that finer mesh, one without it and one with it and with the program's own choice of bands and screening cutoff, changes it by +0.28 eV. An edge lies between the mesh's points, where the correction is interpolated. The numerical error is about ±0.26 eV, mostly from the basis. The basis's share of that error isn't measured for this crystal, but is taken as 40% of the correction, and at least 0.25 eV.", "The compact d levels of Ag converge very slowly with the basis in GW, so where they form a band edge, the gap rests on the DFT code's correction for that basis, and may be off by a few tenths of an eV.", "Spin–orbit coupling changes r²SCAN's gap by under 0.02 eV.", "As is usual, this G₀W₀ takes only the self-energy's diagonal, and linearises the quasiparticle equation. The weights Z are from the runs without the basis correction.", "The DFT code gives the quasiparticle levels and their correction for the basis, and our own scripts extrapolate them in k-points and interpolate them onto a denser mesh of k-points."]}, "run_times": {"this_property": ["G₀W₀@r²SCAN quasiparticle energies with their ground state (28 atoms, 6 k-points, 1,607 bands, 100 eV screening cutoff): 65 s on 16 vCPUs (AMD EPYC).", "G₀W₀@r²SCAN quasiparticle energies with their ground state (28 atoms, 12 k-points, 1,607 bands, 100 eV screening cutoff): 65 s on 60 vCPUs (Intel Xeon).", "r²SCAN single point with band energies, 2 runs (28 atoms, 24 k-points): 32 s (bands at 1 k-point) and 61 s (bands at 4 k-points) on 4 vCPUs (Intel Xeon).", "G₀W₀@r²SCAN quasiparticle energies without the basis correction, with their ground state (28 atoms, 12 k-points, 1,607 bands, 100 eV screening cutoff): 4.1 min on 16 vCPUs (Intel Xeon).", "G₀W₀@r²SCAN quasiparticle energies with the basis correction, with their ground state (28 atoms, 12 k-points, 955 bands, 100 eV screening cutoff): 3.0 min on 16 vCPUs (Intel Xeon).", "r²SCAN+SOC single point with band energies (28 atoms, 24 k-points, with a search for the band edges over many further k-points): 5 s on one H100 GPU.", "Together these used 3.3 vCPU-hours and 5 s of an H100."]}}